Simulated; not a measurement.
{"formula": "YBiSe3", "space_group": "R3m", "property": "effective masses", "method": {"name": "r²SCAN+rVV10 without spin–orbit coupling or phonons, as the bare bands' conductivity masses, averaged over each edge's carriers at 300 K", "program": "The DFT code and BoltzTraP2 26.3.1", "known_error": "In our tests on two lead chalcogenides, of whose gaps spin–orbit coupling takes much, masses without it were about four times the measured ones or more."}, "notes": ["A carrier's mass is the harmonic mean over directions.", "The distance to the next band is the least at one k-point, among the states within 0.1 eV of the edge.", "Coordinates of k are in the reciprocal axes of the conventional cell.", "The remaining notes are on the crystal's structure and ground state.", "Without spin–orbit coupling, the gap in r²SCAN+rVV10 of a compound of Pb, Bi or Po can be far wider than the real one, as it is in PbTe and Bi₂Te₃.", "With spin–orbit coupling a gap in r²SCAN+rVV10 is usually too narrow, so it needn't be nearer the real one than the gap without."], "caution": "Some of these results are doubtful; see the notes after them.", "values": {"electron_mass_mₑ": 0.41, "electron_masses_by_direction_mₑ": {"in the ab plane": 0.31, "along c": 1.1}, "electron_density_of_states_mass_mₑ": 0.42, "effective_density_of_conduction_states_at_300_K_per_cm3": 6.9e+18, "conduction_bottom_at": "zone-boundary point k = (0, 0, 1.5)", "distance_to_the_next_conduction_band_eV": 0.83, "hole_mass_mₑ": 0.82, "hole_masses_by_direction_mₑ": {"in the ab plane": 1.1, "along c": 0.56}, "hole_density_of_states_mass_mₑ": 1.3, "effective_density_of_valence_states_at_300_K_per_cm3": 3.9e+19, "valence_top_at": "zone-boundary point k = (0, 0, 1.5)", "distance_to_the_next_valence_band_eV": 0.44}, "structure": {"cell": {"a": 4.126, "c": 29.047}, "sites": [["Y", "3a", 0, 0, 0], ["Bi", "3a", 0, 0, 0.201], ["Se", "3a", 0, 0, 0.3815], ["Se", "3a", 0, 0, 0.6048], ["Se", "3a", 0, 0, 0.8151]], "relaxed_in": "r²SCAN+rVV10", "starting_structure": "a calculated one, made by putting other elements into a structure from the Materials Project or the Crystallography Open Database and relaxing it with the learned potential PET-OMat"}, "ground_state": {"method": "r²SCAN+rVV10", "program": "dft", "energy_above_hull_meV_per_atom": 36, "magnetic_order": "none"}, "notes_on_the_results": {"notes": ["Spin–orbit coupling, which is left out, takes much of HSE06's gap, so the real masses may be far from these, and even several times lighter."]}, "run_times": {"this_property": ["r²SCAN+rVV10 single point with band energies, 4 runs (5 atoms, 100 k-points): from 12 s (bands at 1 k-point) to 30 s (bands at 140 k-points) on 4 vCPUs (Intel Xeon), summing to 75 s.", "r²SCAN+rVV10 single point with band energies, 3 runs (5 atoms, 100 k-points): from 17 s to 24 s (both of those: bands at 320 k-points) on 16 vCPUs, summing to 60 s.", "BoltzTraP2, band interpolation and Boltzmann transport (5 atoms, 3 bands, 419 irreducible k-points): 20 s on 4 vCPUs (Intel Xeon).", "Together these used 22 vCPU-minutes."]}}